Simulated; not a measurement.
{"formula": "K2Mg2InCl7", "space_group": "I4/mmm", "property": "effective masses", "method": {"name": "r²SCAN+rVV10 without spin–orbit coupling or phonons, as the bare bands' conductivity masses, averaged over each edge's carriers at 300 K", "program": "The DFT code and BoltzTraP2 26.3.1", "known_error": "In our tests against HSE06 with spin–orbit coupling, r²SCAN's mean masses were 8% off for the electrons of 12 semiconductors and 13% off for the holes of nine, which were mostly too light."}, "notes": ["A carrier's mass is the harmonic mean over directions.", "The distance to the next band is the least at one k-point, among the states within 0.1 eV of the edge.", "Spin–orbit coupling on its heavy atoms can change the masses markedly.", "Values are capped at 50 mₑ. A heavier mass is only rough, and the interpolation's noise can make it far too light.", "Coordinates of k are in the reciprocal axes of the conventional cell.", "The remaining notes are on the crystal's structure and ground state.", "The gap of a halide in r²SCAN+rVV10 is typically 25 to 35% too narrow, by our tests."], "values": {"electron_mass_mₑ": 0.96, "electron_masses_by_direction_mₑ": {"in the ab plane": 0.7, "along c": 3.5}, "electron_density_of_states_mass_mₑ": 1.3, "effective_density_of_conduction_states_at_300_K_per_cm3": 3.5e+19, "conduction_bottom_at": "zone-boundary point k = (0, 0, 1)", "distance_to_the_next_conduction_band_eV": 0.4, "hole_mass_mₑ": 1.4, "hole_masses_by_direction_mₑ": {"in the ab plane": 0.95, "along c": "over 50"}, "hole_density_of_states_mass_mₑ": 3.4, "effective_density_of_valence_states_at_300_K_per_cm3": 1.6e+20, "valence_top_at": "zone-boundary point k = (0.5, 0, 0.5)", "distance_to_the_next_valence_band_eV": 0.71}, "structure": {"cell": {"a": 4.922, "c": 25.278}, "sites": [["K", "4e", 0, 0, 0.182], ["Mg", "4e", 0, 0, 0.4001], ["In", "2a", 0, 0, 0], ["Cl", "2b", 0, 0, 0.5], ["Cl", "4e", 0, 0, 0.3031], ["Cl", "8g", 0, 0.5, 0.0967]], "relaxed_in": "r²SCAN+rVV10", "starting_structure": "a calculated one from the Alexandria database"}, "ground_state": {"method": "r²SCAN+rVV10", "program": "dft", "energy_above_hull_meV_per_atom": 30, "magnetic_order": "none"}, "notes_on_the_results": {"notes": ["Holes, whose edge lies at the zone-boundary point k = (0.5, 0, 0.5): 0.95 mₑ in the ab plane and 34000 along c, with a harmonic mean of 1.43. Their density-of-states mass, with all bands and valleys, is 3.42 mₑ. At the edge's own wavevector, the next band lies 0.81 eV lower. Among the states within 0.1 eV of the edge, that vertical distance falls to about 0.71 eV."]}, "run_times": {"this_property": ["r²SCAN+rVV10 single point with band energies, 2 runs (12 atoms, 49 k-points): 9 s (bands at 1 k-point) and 10 s (bands at 30 k-points) on 4 vCPUs (Intel Xeon).", "r²SCAN+rVV10 single point with band energies, 4 runs (12 atoms, 49 k-points): from 9 s (bands at 147 k-points) to 12 s (bands at 320 k-points) on 16 vCPUs (AMD EPYC), summing to 43 s.", "BoltzTraP2, band interpolation and Boltzmann transport (12 atoms, 3 bands, 409 irreducible k-points): 3 s on 4 vCPUs (AMD EPYC).", "Together these used 13 vCPU-minutes."]}}